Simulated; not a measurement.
{"formula": "Rh2GaSi", "space_group": "P4/mmm", "property": "optical response and colour of a metal", "method": {"name": "r²SCAN", "program": "dft", "known_error": "In our tests on 21 metals, its reflectance near 633 nm missed the measured one by 4 percentage points in the median, but by 19 to 28 in copper, TiN and AuAl₂, and in an earlier test by 38 in VN."}, "notes": ["The spectrum is that of independent particles, without local fields or spin–orbit coupling. The free electrons' damping isn't calculated, but taken as 0.1 eV. The transitions between bands are smeared by 0.1 eV, and their lifetimes, which would smooth peaks and dips, are left out.", "A reflectance is a flat surface's at normal incidence, and the colour is that of its mirror reflection in daylight. They and ε are means over polarisations. The film is free-standing and has that mean ε, and the sunlight is AM1.5G. The sphere is far smaller than the wavelength, and a value for a range is a mean over photon energy.", "The lowest plasmon is taken as the first energy at which ε₁ rises through zero with an ε₂ under 2, or under 5 if that zero is sharp. The strongest peak of energy loss can lie far higher. Over 8 eV ε₁ often grazes zero, so the plasmon can be many eV wide, and another zero could have counted. Its energy hasn't been tested against measurement."], "values": {"unscreened_plasma_energy_of_free_electrons_eV": 5.21, "least_unscreened_plasma_energy_over_polarisations_eV": 4.51, "polarisation_of_plasmon_and_onset": "along c", "lowest_plasmon_eV": 19.73, "interband_onset_eV": null, "reflectance_percent": {"450 nm": 49, "550 nm": 48, "633 nm": 52, "650 nm": 53}, "permittivity_at_633_nm": {"ε1": -1.8, "ε2": 17}, "interband_ε2": {"0.5 eV": 30, "0.75 eV": 59, "1 eV": 30, "1.25 eV": 21, "1.5 eV": 22, "2 eV": 16, "3 eV": 13, "5 eV": 8.0}, "plasmonic_quality_−ε1/ε2_at_633_nm": 0.11, "colour_CIELAB": {"L*": 76, "a*": 2, "b*": 1, "C*": 2}, "sunlight_absorbed_by_an_opaque_piece_percent": 43, "daylight_through_a_10_nm_film_percent": 29, "width_of_hyperbolic_range_eV": 0.0, "absorption_of_a_small_sphere_in_water_um2_per_um3": {"400 to 700 nm": 15, "700 to 1350 nm": 6.0}, "mean_interband_ε2_from_800_to_2500_nm": 33}, "structure": {"cell": {"a": 2.835, "c": 6.612}, "sites": [["Rh", "2g", 0, 0, 0.2785], ["Ga", "1c", 0.5, 0.5, 0], ["Si", "1d", 0.5, 0.5, 0.5]], "relaxed_in": "r²SCAN", "starting_structure": "a calculated one from the Alexandria database"}, "ground_state": {"method": "r²SCAN", "program": "dft", "energy_above_hull_meV_per_atom": 84, "magnetic_order": "none"}, "notes_on_the_results": {"notes": ["The free electrons' plasma energy is 5.21 eV (4.5 across c and 6.4 along c). The plasmon is given for light polarised along c, where the crystal conducts best. That polarisation's ε₁ first rises through zero at 4.30 eV, but with an ε₂ of 7.1 that is too damped to count as a plasmon. The lowest zero that is sharp, or has little loss, is the plasmon at 19.73 eV.", "Up to 8 eV, the mean ε₂ of the transitions between bands has a local peak of 61 at 0.7 eV. For light polarised along c, the ε₂ of the transitions between bands is already over 1 at 0.3 eV, the lowest energy that is looked at, so no onset is given. A clear window, in which it stays under 1 just above the plasmon, is looked for only where the plasmon lies under 5 eV.", "At 633 nm, by axis, ε is 2.8 + 14i across c and −11 + 21i along c. Depending on the polarisation, it reflects 45% across c and 66% along c, a contrast of 21 points.", "Between 0.5 and 5 eV, a small sphere of it in water absorbs with its most prominent peak at 4.28 eV, where its cross-section for each volume is 49 μm² per μm³ and ε is −0.09 + 7.2i for the polarisation that absorbs most. The sphere's plasmon needs ε₁ near −3.5 and a small ε₂.", "From 1.54 eV to 3.90 eV, ε₁ is negative for one polarisation and positive for another, and that is the widest of several such stretches. But to count as hyperbolic it has to be larger in size than ε₂ in both, and no such range is 0.05 eV wide. Within that stretch it comes nearest at 2.44 eV, where ε is 5.9 + 14i across c and −7.3 + 16i along c."]}, "run_times": {"this_property": ["r²SCAN single point with independent-particle optics (4 atoms, 1,152 k-points, 54 bands, k·p interpolation between the k-points): 68 s on 4 vCPUs (AMD EPYC)."]}}